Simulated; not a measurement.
{"title": "A matched pair for the selective deposition of Ru: Ru(tmm)(CO)₃, with SiMe₂(NMe₂)₂ as the inhibitor, on Ru(0001) and on hydroxylated Si₃N₄", "precursor": "Ru(tmm)(CO)₃ [tricarbonyl(trimethylenemethane)ruthenium]", "inhibitor": "SiMe₂(NMe₂)₂ [bis(dimethylamino)dimethylsilane]", "co-reactant": "H₂ [hydrogen]", "series": ["Selective deposition: Ru(tmm)(CO)₃ [tricarbonyl(trimethylenemethane)ruthenium], after each inhibitor, on two surfaces. The first is bare Ru(0001), and the second is β-Si₃N₄(0001) with 6.0 OH and 6.0 NH per nm²", "Selective deposition: Ru(tmm)(CO)₃ [tricarbonyl(trimethylenemethane)ruthenium], after SiMe₂(NMe₂)₂ [bis(dimethylamino)dimethylsilane], on two surfaces. The first is bare Ru(0001), and the second is each member in turn"], "method": "Plane-wave PAW DFT, on periodic slabs. Learned potentials quenched any glass and proposed the poses and paths, and r²SCAN+rVV10 refined the lowest, so it gives the structures, bond lengths and charges. The other functionals' energies are single points on those structures, with hybrids only where the slab has a gap. A lower pose or path may exist, and only a few sorts of first reaction were searched. On a layer those were up to three sorts at what is left of the surface, and one attack on the inhibitor.", "known_errors": "Such calculations failed our test of whether they predict a measured selectivity. A kinetic rule, which we fixed beforehand, turned their energies into a call of growth on one surface, on the other, or with no selectivity. It was right for 22 of 50 published cases (44%), where always saying “no selectivity” is right for 25. Of the 25 selective cases it got 6 and had 3 backwards, and it called 9 of the other 25 selective. Where all the functionals agreed it was right for 19 of 38. On 24 further cases it got 11, as does that same guess. This tests the slabs, the energies and that rule together, and says nothing of any one energy's accuracy. The simpler comparisons of rates that are given here weren't tested themselves, and neither they nor the methods' agreement should be read as a forecast of whether or where a film grows. Each surface is one small, ideal patch, which is taken to stay as it is. A rate is that of the most reactive site that was found, however scarce, so a face with few such sites can seem as reactive as one with many. Steps, grain boundaries, dirt, later reactions, the precursor's decomposition in the gas and the growth of nuclei are left out, so a ratio of first steps' rates isn't a film's selectivity. This method's transition states missed our check against measurements: r²SCAN+rVV10 put 18 of 19, mostly of small molecules on silicon and metals, lower against the gas than experiments do, and was off by 0.38 eV on average (76% of their mean size, or 3.7 decades in a rate at 250 °C), and rev-vdW-DF2 by 0.30 eV (59%). A second check judged r²SCAN+rVV10's mean errors by pass marks that we fixed beforehand. Its measurements are mostly of small molecules, and its desorptions mostly of weakly bound ones, near 200 K. The 55 free-energy barriers to desorption from metals were 22% off, mostly too high, which passes, but is no better than guessing one value for all (rev-vdW-DF2 was 30% off, mostly too low, and misses). Without Au and Ag r²SCAN+rVV10's error is 32%, which would miss. The 31 on bare oxides and graphite were 18% off, which passes (rev-vdW-DF2 was 29% off, and misses). The 20 prefactors of desorption were 1.5 decades off, mostly too high, which only just passes, but is no better than guessing one value for all. The 16 free-energy barriers to a first reaction on metals were 26% off, mostly too low, which misses (rev-vdW-DF2 was 26% off, mostly too low, and misses). The 14 free-energy barriers to a layer's decomposition on metals were 51% off, mostly too high, which misses, and is no better than guessing one value for all (rev-vdW-DF2 was 50% off, and misses). The worst was four times too high, in a perfect layer that left its fragments no free site, and 3 more layers gave no value. The 10 chances that a precursor reacts at a collision were 4.2 decades off, too high in 8, which misses, and is no better than guessing one value for all (rev-vdW-DF2 was 4.0 decades off, too high in 8, and misses). About half of those references are our estimates from the dose that saturates a face, whereas the calculation is for its best site. The 12 chances that H₂ or CH₄ reacts at a collision with a metal were 1.6 decades off, too high in 12, which passes (rev-vdW-DF2 was 1.0 decades off, too high in 10, and passes). The 43 full layers' densities were 27% off, which misses. On metals the outcome was right for 42 of 43 molecules that react on heating, and 18 of 27 that leave whole, which misses. Another 5 of its slowest cases hadn't ended. No rate was checked for a precursor of Mo, Ru or Hf, on a native oxide, or for any precursor on a layer. The hydroxylated Si₃N₄ slab isn't in its lowest form. The values here count from the slab as it was prepared, unless they say otherwise.", "definitions": "Energies are electronic ones, in eV, with no zero-point term. A binding energy, a top and a reaction energy count from the surface and the molecule apart, and are negative where they lie lower. A reaction's top is its highest saddle, or what stands in for one, and its products may lie higher still. Its barrier is that top above the whole molecule's bound state, as it's given. No barrier was searched between that state and the gas or a path's start, so the desorption barrier is taken as the binding's size. A reaction's values are those of the site where its path was followed, and its product may lie lower at another. A table of the fastest reaction's rates takes each method's own fastest at each temperature. But on a layer each reaction's way in from the gas was followed too, and gives the top where it's the harder step. A layer's loss counts from the intact layer, with any co-reactant apart. It's that of one of the better-held molecules, so a weaker one may go sooner, and the last ones later. A method that has no value for it is given r²SCAN+rVV10's in the fates. Those and the uptakes are a freshly dosed layer's, before any co-reactant. A star marks what is bound to the surface, and ·H a molecule or ligand that has taken up a hydrogen.", "rates": {"about": "Rates are by transition-state theory, from each named method's energies on r²SCAN+rVV10's structures, with a value for each temperature. The spread is the range of the methods' logarithms. rev-vdW-DF2 and optB88-vdW are close kin, so their agreement shows little. Gases are ideal, with their translation, rigid rotation, symmetry number and spin. Calculated vibrations are r²SCAN+rVV10's harmonic ones, of the whole molecule and of the surface's light atoms that it engages. A small imaginary one counts as real, and any under 50 cm⁻¹ is raised to that. Estimated vibrations come from a rule of ours, which turns a gas's rigid motions into soft vibrations and is fitted to calculated ones, so their prefactors are only typical ones. On 919 calculated states, most of them outside that fit, it misses the free energy's thermal part by 12% on average (about 13-fold in a rate at 280 °C), and by far more with bulky ligands, so it's shifted to match a like calculated state where there is one. For a bulky precursor that is bonded or reacting on an insulator's layer, that shift instead comes from fits of ours to how tightly its structure is held, made on about 4,000 calculated states. With each face left out in turn, they miss those states' thermal part by 5% on average (about threefold in a rate at 250 °C). They're less sure in the most crowded states, and at a top that is no saddle. On a conductor's layer the same fits are used, and are less sure, since they were made on insulators. They're corrected there by half of their mean miss on the clean face, for that precursor or else for others. Every site is taken to cover 0.2 nm², to match the calculated one, to ignore its neighbours and to trap each molecule that strikes it while it's empty. Desorption follows from that by detailed balance. “At once” marks a constant over kT/h, about 10¹³ s⁻¹, where this theory fails and no spread is given. A reaction's rate is how fast an unreacted site is converted for good, if that were its only reaction. A product can fall back until its by-product leaves, or until a further step uses it up, which is assumed to take a second. Only the time that a site spends unreacted is counted, so a rate can exceed that step's. A layer's group that leaves as a molecule counts as lost only once it's in the gas. An H atom that splits off an arriving molecule on a metal is assumed not to return. The rate includes the wait for a molecule, so it can't exceed the collisions, and methods that all reach that limit may still differ on the barrier. Tunnelling, other conformers and a weakly bound molecule's free gliding are left out, so the spread isn't the whole error. These are single steps on an ideal face, and not rates of growth.", "celsius": [150, 250, 350], "pressures_Pa": {"precursor": 10, "inhibitor": 100, "co-reactant": 100}}, "surfaces": {"Ru(0001)": {"is": "bare Ru(0001)", "work_function_eV": {"r²SCAN+rVV10": 5.15}}, "hydroxylated Si₃N₄": {"is": "β-Si₃N₄(0001) with 6.0 OH and 6.0 NH per nm²", "note": "The crystal's own narrow channels run straight through the slab, to its held back. Its lowest empty level lies at its back.", "slab's_band_edges_from_the_vacuum_eV": {"r²SCAN+rVV10": {"highest_filled": -6.61, "lowest_empty": -1.92}, "HSE06-D3(BJ)": {"highest_filled": -7.25, "lowest_empty": -2.17}}}}, "precursor_on_the_clean_surfaces": {"Ru(0001)": {"cell": "1.01 nm², 64 atoms before the gas, 3×3 k-points and 540 eV", "doubts": ["Some of these results are doubtful; see the notes after them."], "whole_molecule": {"held_by": "10 bonds between its C and the face's Ru, 3 bonds between its Ru and the face's Ru and 1 bond between its O and the face's Ru", "shortest_distances_Å": {"its C to the face's Ru": 2.0, "its Ru to the face's Ru": 2.66, "its O to the face's Ru": 2.19}, "its_most_stretched_bond": "Ru–C, by 61%", "bader_charge_of_the_bound_molecule_e": -1.39, "binding_energy_eV": {"r²SCAN+rVV10": -4.17, "rev-vdW-DF2": -3.54, "optB88-vdW": -3.2, "spread": "0.97 eV (23%)"}, "vibrations": "calculated", "desorption": {"log10_prefactor_per_second_at_250_C": 18.9, "log10_rate_constant_per_second": {"r²SCAN+rVV10": [-32.3, -22.5, -15.8], "rev-vdW-DF2": [-24.7, -16.3, -10.7], "optB88-vdW": [-20.7, -13.1, -8.0], "spread": [11.6, 9.4, 7.8]}}}, "fastest_reaction_by_r²SCAN+rVV10_at_250_C": {"equation": "Ru(tmm)(CO)₃ → C₇H₅O₃Ru* + H*, by C–H scission", "doubts": ["Its top is the highest structure on the lowest way through all that DFT's search calculated, and may be no true saddle.", "Some of these results are doubtful; see the notes after them."], "sort": "scission of one of its C–H bonds", "lengths_at_its_top_Å": {"C–H, parting": 1.57}, "bader_charge_of_the_gas's_atoms_at_its_end_e": -1.74, "reaction_energy_eV": {"r²SCAN+rVV10": -4.55, "rev-vdW-DF2": -3.88, "optB88-vdW": -3.49, "spread": "1.06 eV (23%)"}, "vibrations": "calculated", "log10_prefactor_per_second_at_250_C": 13.1, "notes_on_the_results": {"doubts": ["An approximate top stands in for its transition state, so its rate is rough."]}}, "other_reactions": [{"equation": "Ru(tmm)(CO)₃ → Ru(tmm)(CO)₂* + CO*", "doubts": ["Some of these results are doubtful; see the notes after them."], "r²SCAN+rVV10": {"reaction_energy_eV": -4.26}, "notes_on_the_results": {"doubts": ["At 250 °C its product mostly falls back.", "Its top has no imaginary vibration among the atoms that were moved, so it's very flat, or needs more of the face to move.", "Its reaction energy is that of a lower form of the product, to which no way was calculated."]}}], "notes_on_the_results": {"doubts": ["The bound molecule has a bond far longer than in the gas (Ru–C, by 61%), so it's only loosely called whole. Its binding, and the barriers that count from it, are those of a molecule that has already opened or partly come apart."]}}, "hydroxylated Si₃N₄": {"cell": "1.50 nm², 150 atoms before the gas, 1×1 k-points and 540 eV", "whole_molecule": {"held_by": "no bond or hydrogen bond, going by distances", "shortest_distances_Å": {"its O to the face's H": 2.45}, "bader_charge_of_the_bound_molecule_e": -0.01, "binding_energy_eV": {"r²SCAN+rVV10": -0.66, "rev-vdW-DF2": -0.5, "optB88-vdW": -0.7, "HSE06-D3(BJ)": -0.64, "ωB97M-V": -0.71, "spread": "0.21 eV (32%)"}, "vibrations": "calculated", "desorption": {"log10_prefactor_per_second_at_250_C": 17.3, "log10_rate_constant_per_second": {"r²SCAN+rVV10": [10.7, 12.0, 12.8], "rev-vdW-DF2": [12.6, "at once", "at once"], "optB88-vdW": [10.2, 11.6, 12.5], "HSE06-D3(BJ)": [11.0, 12.2, 13.0], "ωB97M-V": [10.2, 11.6, 12.5], "spread": [2.4, null, null]}}}, "fastest_reaction_by_r²SCAN+rVV10_at_250_C": {"equation": "O–H* + Ru(tmm)(CO)₃ → O–Ru(CO)₃(tmm·H)*", "doubts": ["Some of these results are doubtful; see the notes after them."], "sort": "addition of the face's O–H to its tmm ligand and its Ru", "lengths_at_its_top_Å": {"O–H, parting": 1.52, "H–C, forming": 1.27, "Ru–O, forming": 3.11}, "bader_charge_of_the_gas's_atoms_at_its_end_e": 0.7, "reaction_energy_eV": {"r²SCAN+rVV10": -0.9, "rev-vdW-DF2": -0.72, "optB88-vdW": -1.0, "HSE06-D3(BJ)": -0.86, "ωB97M-V": -0.98, "spread": "0.28 eV (31%)"}, "vibrations": "calculated", "log10_prefactor_per_second_at_250_C": 12.6, "notes_on_the_results": {"doubts": ["A path with a saddle 0.35 eV lower was passed over, for its poorer product or its other stages.", "Its reaction energy is that of a lower form of the product, to which no way was calculated."]}}, "other_reactions": [{"equation": "Ru(tmm)(CO)₃ → Ru(tmm)(CO)₂* + CO", "r²SCAN+rVV10": {"reaction_energy_with_the_by_product_in_the_gas_eV": 0.86}}]}}, "inhibitor_on_the_clean_surfaces": {"Ru(0001)": {"cell": "1.01 nm², 64 atoms before the gas, 3×3 k-points and 510 eV", "whole_molecule": {"held_by": "2 bonds between its N and the face's Ru", "shortest_distances_Å": {"its N to the face's Ru": 2.3}, "its_most_stretched_bond": "Si–N, by 4%", "bader_charge_of_the_bound_molecule_e": 0.05, "binding_energy_eV": {"r²SCAN+rVV10": -2.08, "rev-vdW-DF2": -1.63, "optB88-vdW": -1.66, "spread": "0.45 eV (22%)"}, "vibrations": "calculated", "desorption": {"log10_prefactor_per_second_at_250_C": 20.5, "log10_rate_constant_per_second": {"r²SCAN+rVV10": [-3.6, 1.0, 4.1], "rev-vdW-DF2": [1.7, 5.3, 7.8], "optB88-vdW": [1.4, 5.0, 7.5], "spread": [5.3, 4.3, 3.7]}}}, "fastest_reaction_by_r²SCAN+rVV10_at_250_C": {"equation": "SiMe₂(NMe₂)₂ → C₆H₁₇N₂Si* + H*, by C–H scission", "doubts": ["Some of these results are doubtful; see the notes after them."], "sort": "scission of one of its C–H bonds", "lengths_at_its_top_Å": {"C–H, parting": 1.42}, "bader_charge_of_the_gas's_atoms_at_its_end_e": -0.55, "reaction_energy_eV": {"r²SCAN+rVV10": -2.75, "rev-vdW-DF2": -2.23, "optB88-vdW": -2.15, "spread": "0.60 eV (22%)"}, "vibrations": "calculated", "log10_prefactor_per_second_at_250_C": 12.3, "notes_on_the_results": {"doubts": ["Its reaction energy is that of a lower form of the product, to which no way was calculated."]}}, "other_reactions": [{"equation": "SiMe₂(NMe₂)₂ → SiMe₂(NMe₂)* + NMe₂*", "r²SCAN+rVV10": {"reaction_energy_eV": -2.41}, "notes_on_the_results": {"doubts": ["At 250 °C its product mostly falls back."]}}]}, "hydroxylated Si₃N₄": {"cell": "1.50 nm², 150 atoms before the gas, 1×1 k-points and 540 eV", "whole_molecule": {"held_by": "1 hydrogen bond between its N and the face's H", "shortest_distances_Å": {"its N to the face's H": 1.51}, "its_most_stretched_bond": "Si–N, by 4%", "bader_charge_of_the_bound_molecule_e": 0.13, "binding_energy_eV": {"r²SCAN+rVV10": -0.99, "rev-vdW-DF2": -0.92, "optB88-vdW": -1.14, "HSE06-D3(BJ)": -1.01, "ωB97M-V": -0.95, "spread": "0.22 eV (22%)"}, "vibrations": "calculated", "desorption": {"log10_prefactor_per_second_at_250_C": 18.2, "log10_rate_constant_per_second": {"r²SCAN+rVV10": [7.4, 9.5, 10.9], "rev-vdW-DF2": [8.2, 10.1, 11.4], "optB88-vdW": [5.5, 8.0, 9.6], "HSE06-D3(BJ)": [7.1, 9.3, 10.7], "ωB97M-V": [7.7, 9.8, 11.1], "spread": [2.7, 2.1, 1.8]}}}, "fastest_reaction_by_r²SCAN+rVV10_at_250_C": {"equation": "O–H* + SiMe₂(NMe₂)₂ → O–SiMe₂(NMe₂)* + HNMe₂", "doubts": ["Some of these results are doubtful; see the notes after them."], "sort": "exchange of its NMe₂ with the face's O–H", "lengths_at_its_top_Å": {"O–H, parting": 2.29, "H–N, forming": 1.01, "Si–O, forming": 1.81}, "reaction_energy_with_the_by_product_in_the_gas_eV": {"r²SCAN+rVV10": -1.1, "rev-vdW-DF2": -1.01, "optB88-vdW": -1.19, "HSE06-D3(BJ)": -1.2, "ωB97M-V": -1.18, "spread": "0.19 eV (17%)"}, "desorption_barrier_of_the_by_product_eV": {"r²SCAN+rVV10": 0.86, "rev-vdW-DF2": 0.86, "optB88-vdW": 0.96, "HSE06-D3(BJ)": 0.87, "ωB97M-V": 0.78, "spread": "0.18 eV (21%)"}, "vibrations": "calculated", "log10_prefactor_per_second_at_250_C": 11.5, "notes_on_the_results": {"doubts": ["Another proposed path, which might be lower, came to nothing in DFT."]}}}}, "inhibitor_layers": {"Ru(0001)": {"form": "a layer of SiC₆H₁₇N₂ from SiMe₂(NMe₂)₂, held by C–Ru and N–Ru bonds (SiMe₂(NMe₂)₂ → SiC₆H₁₇N₂* + ½ H₂)", "molecules_in_the_cell": 3, "molecules_per_nm2": 1.9, "height_Å": 5.5, "bonds_to_the_face": {"C–Ru": {"for_each_molecule": 1.7, "mean_Å": 2.22}, "N–Ru": {"for_each_molecule": 1.3, "mean_Å": 2.29}}, "share_of_the_face_hidden_from_above": 0.93, "widest_opening_from_above_Å": 1.3, "widest_opening_with_one_missing_Å": 5.4, "energy_of_adding_the_first_eV": {"r²SCAN+rVV10": -2.2, "rev-vdW-DF2": -1.79, "optB88-vdW": -1.77, "spread": "0.43 eV (20%)"}, "loss_by_heat": {"equation": "C₆H₁₇N₂Si* → CH₂* + C₅H₁₅N₂Si*", "doubts": ["Only the scission of one of each molecule's Si–C bonds was searched. Its other bonds may part far sooner.", "Some of these results are doubtful; see the notes after them."], "reaction_energy_eV": {"r²SCAN+rVV10": -0.59, "rev-vdW-DF2": -0.53, "optB88-vdW": -0.32, "spread": "0.27 eV (46%)"}, "vibrations": "calculated and estimated", "log10_rate_of_crossing_its_top_per_molecule_per_second": {"r²SCAN+rVV10": [10.8, 11.1, 11.4], "rev-vdW-DF2": [10.8, 11.2, 11.4], "optB88-vdW": [8.9, 9.6, 10.1], "spread": [1.9, 1.6, 1.3]}, "notes_on_the_results": {"doubts": ["By r²SCAN+rVV10 at 250 °C its product mostly falls back, so its rate of crossing is an upper limit on its decomposing by this path.", "In C₆H₁₇N₂Si* → CH₂* + C₅H₁₅N₂Si* nothing was followed to the gas. Its products were reached by no joined path, and may still lie far above their lowest places. So the molecule may decompose nearly as fast as it crosses that top.", "Its reaction energy is that of a lower form of the product, to which no way was calculated."]}}, "loss_by_H₂": {"equation": "C₆H₁₇N₂Si* + H₂ → SiMe₂(NMe₂)₂ + H*", "doubts": ["Some of these results are doubtful; see the notes after them."], "reaction_energy_with_the_by_product_in_the_gas_eV": {"r²SCAN+rVV10": 0.63, "rev-vdW-DF2": 0.38, "optB88-vdW": 0.56, "spread": "0.25 eV (40%)"}, "vibrations": "calculated", "log10_rate_per_molecule_per_second": {"r²SCAN+rVV10": [0.7, 1.6, 2.1], "rev-vdW-DF2": [0.1, 0.9, 1.4], "optB88-vdW": [-0.5, 0.5, 1.1], "spread": [1.2, 1.1, 1.0]}, "notes_on_the_results": {"doubts": ["The layer is crowded, in that its weakest molecule gains 1.4 eV less than a lone one in r²SCAN+rVV10. Any one molecule's loss can relieve that, so a fast loss may only thin the layer."]}}}, "hydroxylated Si₃N₄": {"form": "a layer of SiC₄H₁₂N from SiMe₂(NMe₂)₂, held by Si–O bonds, in place of some of the face's H (SiMe₂(NMe₂)₂ + H* → SiC₄H₁₂N* + C₂H₇N)", "molecules_in_the_cell": 3, "molecules_per_nm2": 2.0, "height_Å": 3.9, "bonds_to_the_face": {"Si–O": {"for_each_molecule": 1.0, "mean_Å": 1.65}}, "hydrogen_bonds": {"the face's O–H to its N": {"for_each_molecule": 1.0, "mean_Å": 2.26}}, "share_of_the_face_hidden_from_above": 0.85, "widest_opening_from_above_Å": 1.3, "widest_opening_with_one_missing_Å": 6.7, "face's_protons_left_in_the_cell": {"N–H": 9, "O–H": 6}, "energy_of_adding_the_first_eV": {"r²SCAN+rVV10": -1.19, "rev-vdW-DF2": -1.08, "optB88-vdW": -1.27, "HSE06-D3(BJ)": -1.25, "ωB97M-V": -1.27, "spread": "0.19 eV (16%)"}, "loss_by_heat": {"equation": "C₄H₁₂NOSi* + H* → C₄H₁₃NOSi", "reaction_energy_with_the_by_product_in_the_gas_eV": {"r²SCAN+rVV10": 4.5, "rev-vdW-DF2": 4.13, "optB88-vdW": 4.48, "HSE06-D3(BJ)": 4.59, "ωB97M-V": 4.66, "spread": "0.53 eV (12%)"}, "vibrations": "calculated", "log10_rate_per_molecule_per_second": {"r²SCAN+rVV10": [-32.1, -22.1, -15.3], "rev-vdW-DF2": [-27.6, -18.5, -12.3], "optB88-vdW": [-31.8, -21.9, -15.2], "HSE06-D3(BJ)": [-33.1, -23.0, -16.1], "ωB97M-V": [-34.0, -23.7, -16.7], "spread": [6.4, 5.2, 4.4]}}, "loss_by_H₂": {"equation": "C₄H₁₂NSi* + H₂ → C₄H₁₃NSi + H*", "reaction_energy_with_the_by_product_in_the_gas_eV": {"r²SCAN+rVV10": 1.66, "rev-vdW-DF2": 1.53, "optB88-vdW": 1.87, "HSE06-D3(BJ)": 1.64, "ωB97M-V": 1.79, "spread": "0.34 eV (20%)"}, "vibrations": "calculated", "log10_rate_per_molecule_per_second": {"r²SCAN+rVV10": [-26.9, -21.0, -17.0], "rev-vdW-DF2": [-26.4, -20.6, -16.7], "optB88-vdW": [-27.3, -21.3, -17.3], "HSE06-D3(BJ)": [-26.9, -21.0, -17.0], "ωB97M-V": [-28.3, -22.1, -18.0], "spread": [1.9, 1.5, 1.3]}}}}, "precursor_on_a_full_layer": {"Ru(0001)": {"note": "These take the layer as given, though r²SCAN+rVV10 doesn't show it to stay at 150 or 250 or 350 °C.", "cell": "1.57 nm², with 178 atoms in the slab and its layer, 2×2 k-points and a cutoff of 540 eV", "whole_molecule": {"held_by": "no bond or hydrogen bond, going by distances", "shortest_distances_Å": {"its O to an inhibitor's H": 2.48}, "height_of_its_Ru_above_the_undisturbed_layer's_highest_heavy_atom_Å": 1.5, "bader_charge_of_the_bound_molecule_e": -0.04, "binding_energy_eV": {"r²SCAN+rVV10": -0.51, "rev-vdW-DF2": -0.39, "optB88-vdW": -0.63, "spread": "0.24 eV (47%)"}, "vibrations": "estimated", "desorption": {"log10_rate_constant_per_second": {"r²SCAN+rVV10": [12.9, "at once", "at once"], "rev-vdW-DF2": ["at once", "at once", "at once"], "optB88-vdW": [11.4, 12.6, "at once"]}}}, "fastest_reaction_by_r²SCAN+rVV10_at_250_C": {"equation": "Ru(tmm)(CO)₃ → C₇H₅O₃Ru* + H*, by C–H scission", "doubts": ["Some of these results are doubtful; see the notes after them."], "sort": "scission of one of its C–H bonds", "lengths_at_its_top_Å": {"C–H, parting": 1.56}, "reaction_energy_eV": {"r²SCAN+rVV10": -0.39, "rev-vdW-DF2": 0.03, "optB88-vdW": -0.02, "spread": "0.42 eV (108%)"}, "vibrations": "estimated", "log10_prefactor_per_second_at_250_C": 11.5, "notes_on_the_results": {"doubts": ["By r²SCAN+rVV10 at 250 °C its H could return within a second, so its rate holds only if that H is carried off.", "Its saddle wasn't followed down to the reactants and the products.", "The search moved inhibitors by up to 3.2 Å across the face, and the energies include that. No barrier to those moves was calculated, so the layer may block more than this shows."]}}, "other_reactions": [{"equation": "[C₆H₁₇N₂Si]* + Ru(tmm)(CO)₃ → [C₆H₁₇N₂Si]Ru(tmm)(CO)₂* + CO, where the inhibitor's group is in square brackets", "doubts": ["Its by-product was started where a simple model of dispersion holds it well, so it may bind more strongly elsewhere on the surface.", "Some of these results are doubtful; see the notes after them."], "r²SCAN+rVV10": {"reaction_energy_with_the_by_product_in_the_gas_eV": 0.87}, "notes_on_the_results": {"doubts": ["Its saddle wasn't followed down to the reactants and the products."]}}]}, "hydroxylated Si₃N₄": {"cell": "1.50 nm², with 201 atoms in the slab and its layer, 1×1 k-points and a cutoff of 540 eV", "whole_molecule": {"held_by": "no bond or hydrogen bond, going by distances", "shortest_distances_Å": {"its O to the face's O": 2.89}, "height_of_its_Ru_above_the_undisturbed_layer's_highest_heavy_atom_Å": 2.8, "bader_charge_of_the_bound_molecule_e": -0.02, "binding_energy_eV": {"r²SCAN+rVV10": -0.37, "rev-vdW-DF2": -0.35, "optB88-vdW": -0.57, "HSE06-D3(BJ)": -0.46, "ωB97M-V": -0.42, "spread": "0.22 eV (59%)"}, "vibrations": "estimated", "desorption": {"log10_rate_constant_per_second": {"r²SCAN+rVV10": ["at once", "at once", "at once"], "rev-vdW-DF2": ["at once", "at once", "at once"], "optB88-vdW": [12.1, "at once", "at once"], "HSE06-D3(BJ)": ["at once", "at once", "at once"], "ωB97M-V": ["at once", "at once", "at once"]}}}, "fastest_reaction_by_r²SCAN+rVV10_at_250_C": {"equation": "[C₄H₁₂NSi]* + Ru(tmm)(CO)₃ → [C₄H₁₂NSi]Ru(tmm)(CO)₂* + CO, where the inhibitor's group is in square brackets", "doubts": ["Some of these results are doubtful; see the notes after them."], "sort": "an attack at a lone pair of the inhibitor's N", "lengths_at_its_top_Å": {"Ru–C, parting": 2.7, "Ru–N, forming": 2.95}, "reaction_energy_with_the_by_product_in_the_gas_eV": {"r²SCAN+rVV10": 0.95, "rev-vdW-DF2": 0.96, "optB88-vdW": 0.76, "HSE06-D3(BJ)": 0.88, "ωB97M-V": 0.62, "spread": "0.34 eV (36%)"}, "desorption_barrier_of_the_by_product_eV": {"r²SCAN+rVV10": 0.13, "rev-vdW-DF2": 0.12, "optB88-vdW": 0.18, "HSE06-D3(BJ)": 0.14, "ωB97M-V": 0.14, "spread": "0.06 eV (46%)"}, "vibrations": "estimated", "log10_prefactor_per_second_at_250_C": 13.1, "notes_on_the_results": {"doubts": ["Its saddle wasn't followed down to the reactants and the products."]}}}}, "precursor_on_a_layer_with_one_molecule_missing": {"Ru(0001)": {"note": "These take the layer as given, though r²SCAN+rVV10 doesn't show it to stay at 150 or 250 or 350 °C.", "cell": "1.57 nm², with 152 atoms in the slab and its layer, 2×2 k-points and a cutoff of 540 eV", "not_searched": ["No further reaction was searched, since in the learned potential the precursor reacts freely with the face itself."], "whole_molecule": {"held_by": "bonding of its C to the face's Ru, bonding of its O to the face's Ru and bonding of its Ru to the face's Ru", "shortest_distances_Å": {"its C to the face's Ru": 2.04}, "height_of_its_Ru_above_the_undisturbed_layer's_highest_heavy_atom_Å": -2.4, "bader_charge_of_the_bound_molecule_e": -1.74, "binding_energy_eV": {"r²SCAN+rVV10": -3.38, "rev-vdW-DF2": -2.74, "optB88-vdW": -2.5, "spread": "0.88 eV (26%)"}, "vibrations": "estimated", "desorption": {"log10_prefactor_per_second_at_250_C": 19.5, "log10_rate_constant_per_second": {"r²SCAN+rVV10": [-20.5, -12.8, -7.7], "rev-vdW-DF2": [-13.0, -6.7, -2.5], "optB88-vdW": [-10.0, -4.3, -0.5], "spread": [10.5, 8.5, 7.2]}}}}, "hydroxylated Si₃N₄": {"cell": "1.50 nm², with 184 atoms in the slab and its layer, 1×1 k-points and a cutoff of 540 eV", "whole_molecule": {"held_by": "no bond or hydrogen bond, going by distances", "shortest_distances_Å": {"its Ru to the face's H": 2.76}, "height_of_its_Ru_above_the_undisturbed_layer's_highest_heavy_atom_Å": 0.7, "bader_charge_of_the_bound_molecule_e": 0.02, "binding_energy_eV": {"r²SCAN+rVV10": -0.7, "rev-vdW-DF2": -0.65, "optB88-vdW": -0.92, "HSE06-D3(BJ)": -0.8, "ωB97M-V": -0.77, "spread": "0.27 eV (39%)"}, "vibrations": "estimated", "desorption": {"log10_prefactor_per_second_at_250_C": 17.6, "log10_rate_constant_per_second": {"r²SCAN+rVV10": [10.6, 11.9, 12.8], "rev-vdW-DF2": [11.2, 12.4, "at once"], "optB88-vdW": [7.9, 9.8, 11.0], "HSE06-D3(BJ)": [9.3, 10.9, 12.0], "ωB97M-V": [9.7, 11.2, 12.2], "spread": [3.3, 2.6, null]}}}, "fastest_reaction_by_r²SCAN+rVV10_at_250_C": {"equation": "Ru(tmm)(CO)₃ → Ru(tmm)(CO)₂* + CO", "doubts": ["Its by-product was started where a simple model of dispersion holds it well, so it may bind more strongly elsewhere on the surface."], "sort": "loss of its CO to the gas", "lengths_at_its_top_Å": {"Ru–C, parting": 2.76, "Ru–O, forming": 2.67}, "reaction_energy_with_the_by_product_in_the_gas_eV": {"r²SCAN+rVV10": 0.74, "rev-vdW-DF2": 0.83, "optB88-vdW": 0.5, "HSE06-D3(BJ)": 0.65, "ωB97M-V": 0.41, "spread": "0.42 eV (57%)"}, "desorption_barrier_of_the_by_product_eV": {"r²SCAN+rVV10": 0.12, "rev-vdW-DF2": 0.11, "optB88-vdW": 0.16, "HSE06-D3(BJ)": 0.13, "ωB97M-V": 0.11, "spread": "0.05 eV (42%)"}, "vibrations": "calculated and estimated", "log10_prefactor_per_second_at_250_C": 13.7, "notes_on_the_results": {"doubts": ["The search met a form of the layer that lies 0.16 eV below the one that it was given, and its energies count from that."]}}, "other_reactions": [{"equation": "O–H* + Ru(tmm)(CO)₃ → O–Ru(CO)₃(tmm·H)*", "notes_on_the_results": {"doubts": ["At 250 °C its product mostly falls back."]}}, {"equation": "[C₄H₁₂NSi]* + Ru(tmm)(CO)₃ → [C₄H₁₂NSi]Ru(tmm)(CO)₂* + CO, where the inhibitor's group is in square brackets", "doubts": ["Its by-product was started where a simple model of dispersion holds it well, so it may bind more strongly elsewhere on the surface.", "Some of these results are doubtful; see the notes after them."], "r²SCAN+rVV10": {"reaction_energy_with_the_by_product_in_the_gas_eV": 1.04}, "notes_on_the_results": {"doubts": ["Its saddle wasn't followed down to the reactants and the products."]}}]}}, "comparison": {"about": "These are calculated steps on ideal slabs, and no forecast of whether or where a film grows, even where the methods agree. A rule that we built on such steps called 22 of 50 published cases of selective deposition rightly (44%), where always saying “no selectivity” gets 25. What follows comes from the same states as the rates above. The precursor's uptake is how often an empty site gains it for at least a second. Where the bound molecule stays that long, every collision is assumed to count, less any that a calculated saddle before that state turns back. Otherwise it's the collisions times the chance of its likeliest reaction that leaves its central atom there. It has a range where a product can fall back or carry that atom off, or where the whole molecule, if it ignored its neighbours, would fill most sites but leaves within a second, as the further step that uses that state up takes a second or no time. Where r²SCAN+rVV10 has a by-product leave within that second, its calculated exit is the further step, and gives no range. By our own criterion the inhibitor stays where a lone molecule takes the layer's form within 100 s at 100 Pa, and then can't return to the gas within a second. A form that loses an H to a metal, or an acidic one to a bare metallic nitride's N or a metal's adsorbed O (whose hop to the metal is assumed), stays instead unless it's over 0.2 eV uphill in free energy, with that H adsorbed or gone as H₂ at 0.1 Pa, and always where we lack the H's energy. The layer is then taken to be complete, unless heat removes one of its molecules, or takes one over the top of a scission on a metal (other than a β hydrogen's), within a second, which may only thin it, and the precursor then has no rate. Nor has it where a form that wouldn't last crosses such a top, or loses one of two fragments other than H, sooner than it returns to the gas. Otherwise, where no form stays the surface is taken to be clean, though a few molecules may still break there, and where only another form does, whose layer wasn't calculated, the precursor has no rate. A layer is full by our own cut-off on what a further molecule gains, and a missing molecule's site is as it was before the inhibitor came. Further bonds, cross-links and reactions of a molecule's leftover ligands are left out, and only a few sorts of loss were searched. A form that has given off a by-product is assumed not to return, though on a hydroxylated oxide it might, by taking a neighbouring OH's proton.", "the_inhibitor's_fate": {"Ru(0001)": {"note": "These leave out a possible way of decomposing, which wasn't searched.", "r²SCAN+rVV10": ["thins or decomposes", "thins or decomposes", "thins or decomposes"], "rev-vdW-DF2": ["thins or decomposes", "thins or decomposes", "thins or decomposes"], "optB88-vdW": ["thins or decomposes", "thins or decomposes", "thins or decomposes"]}, "hydroxylated Si₃N₄": {"r²SCAN+rVV10": ["stays", "stays", "stays"], "rev-vdW-DF2": ["reacts too slowly to stay", "reacts too slowly to stay", "reacts too slowly to stay"], "optB88-vdW": ["stays", "stays", "stays"], "HSE06-D3(BJ)": ["stays", "stays", "stays"], "ωB97M-V": ["stays", "stays", "stays"]}}, "log10_of_the_precursor's_uptake_on_Ru(0001)_over_that_on_hydroxylated Si₃N₄": {"without the inhibitor": {"r²SCAN+rVV10": [14.7, 12.8, 11.8], "rev-vdW-DF2": [14.9, 13.0, "11.6 to 13.1"], "optB88-vdW": [12.8, 11.3, 10.9], "spread": [2.1, 1.7, 2.2]}}, "at_250_C": {"the inhibitor": "By r²SCAN+rVV10, on Ru(0001) the inhibitor thins or decomposes, and on hydroxylated Si₃N₄ it stays. On Ru(0001) heat breaks up a better-held molecule of the layer in very roughly 10^-11 s (C₆H₁₇N₂Si* → CH₂* + C₅H₁₅N₂Si*, -0.6 eV), though its fragments may rejoin. What that leaves can differ from the calculated gap. On Ru(0001) H₂ removes a better-held molecule of the layer in about 10^-2 s (C₆H₁₇N₂Si* + H₂ → SiMe₂(NMe₂)₂ + H*, +0.6 eV), which may only thin it, as it's crowded. What that leaves can differ from the calculated gap. On hydroxylated Si₃N₄ each of its molecules keeps a reactive group on its Si, whose further reactions are left out. By rev-vdW-DF2, on hydroxylated Si₃N₄ it reacts too slowly to stay.", "without the inhibitor": "By r²SCAN+rVV10, on Ru(0001) the precursor binds by 4.2 eV and stays, and is assumed to be taken up at every collision, which is an upper limit, as any barrier on its way in is left out. On Ru(0001) its bound state already has a bond far longer than in the gas, and so is partly reacted. On hydroxylated Si₃N₄ the precursor is taken up by reacting (O–H* + Ru(tmm)(CO)₃ → O–Ru(CO)₃(tmm·H)*), at about 10^-9 s⁻¹. On hydroxylated Si₃N₄ that reaction may have an easier way than the one that is given, so the rate may be too low. Its calculated uptake is at least tenfold faster on Ru(0001) by all 3 methods."}}}